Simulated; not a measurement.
{"formula": "LaNiRhGaSn", "space_group": "P4/nmm", "property": "Mössbauer parameters", "of": {"nucleus": "119Sn"}, "method": {"name": "r²SCAN", "program": "dft", "known_error": "In our tests its isomer shifts missed 27 measured ones by 0.12 mm/s on average, and its splittings were typically a quarter off, and too large for tin(II)."}, "notes": ["The parameters are for atoms at rest. Velocities are for the γ ray of 23.87 keV. The splitting has the sign of eQVzz, for the excited level's tabulated quadrupole moment Q of −132 mb (Stone, IAEA, INDC(NDS)-0833, 2021).", "The isomer shift is against CaSnO₃ or SnO₂, from the density at the nucleus by a straight line that is fitted to the measured shifts of 27 sites. How well it ranks similar crystals hasn't been tested.", "Spin–orbit coupling is left out, which can move the gradients at and beside Sn. In our tests it moved some heavy elements' by next to nothing, and Bi's in Bi₂Se₃ by over half."], "values": {"sites": {"Sn": {"isomer_shift_mm_per_s": 1.68, "quadrupole_splitting_mm_per_s": -0.12, "Vzz_1e21_V_per_m2": 1.39, "asymmetry": 0, "Vzz_axis": "along c (towards a neighbouring Rh)"}}}, "structure": {"origin_choice": 2, "cell": {"a": 4.471, "c": 9.919}, "sites": [["La", "2c", 0.25, 0.25, 0.2437], ["Ni", "2a", 0.75, 0.25, 0], ["Rh", "2c", 0.25, 0.25, 0.6074], ["Ga", "2b", 0.75, 0.25, 0.5], ["Sn", "2c", 0.25, 0.25, 0.8745]], "relaxed_in": "r²SCAN", "starting_structure": "a calculated one from the Open Quantum Materials Database"}, "ground_state": {"method": "r²SCAN", "program": "dft", "energy_above_hull_meV_per_atom": 51, "magnetic_order": "none"}, "notes_on_the_results": {"notes": ["By Löwdin's projections, Sn's valence shell holds 1.38 s and 3.05 p electrons, of which the p orbital along the axis of Vzz holds 0.98 electrons, and the two across it 1.03 each on average. These counts move charge from anions to cations, so they compare only between sites with like neighbours, and to about 0.03 electron. In our tests an imbalance of under 0.2 electron followed the gradient poorly. In a few test crystals an s electron was worth about +3.6 mm/s of shift, and a p electron −0.4."]}, "run_times": {"this_property": ["r²SCAN single point with electric field gradients, 2 runs (10 atoms): 25 s (968 k-points) and 41 s (1,944 k-points) on 16 vCPUs (Intel Xeon).", "r²SCAN single point (10 atoms, 432 k-points): 38 s on 4 vCPUs (Intel Xeon).", "Together these used 20 vCPU-minutes."]}}